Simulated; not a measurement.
{"formula": "BiGeF7", "space_group": "P2_1", "property": "band gap under pressure", "method": {"name": "r²SCAN, from cells of slightly less and more volume with the shape and atoms relaxed, at 0 K", "program": "dft", "known_error": "In our tests of r²SCAN on nine mostly stiff crystals without moments, the gap's dE/d ln V was on average 1.0 eV from the measured one and its dE/dP 7 meV per GPa, though a soft crystal's error per GPa can be many times that."}, "notes": ["The slopes leave out spin–orbit coupling, which can change them.", "The remaining notes are on the crystal's structure and ground state.", "Without spin–orbit coupling, the gap in r²SCAN of a compound of Pb, Bi or Po can be far wider than the real one, as it is in PbTe and Bi₂Te₃.", "With spin–orbit coupling a gap in r²SCAN is usually too narrow, so it needn't be nearer the real one than the gap without."], "caution": "Some of these results are doubtful; see the notes after them.", "structure": {"cell": {"a": 5.972, "b": 5.356, "c": 8.046, "beta": 100.42}, "sites": [["Bi", "2a", 0.1673, 0, 0.1833], ["Ge", "2a", 0.3004, 0.0203, 0.7191], ["F", "2a", 0.0474, 0.8403, 0.7177], ["F", "2a", 0.0884, 0.6513, 0.0335], ["F", "2a", 0.1323, 0.3064, 0.7168], ["F", "2a", 0.2492, 0.0163, 0.4943], ["F", "2a", 0.357, 0.039, 0.9489], ["F", "2a", 0.4523, 0.7126, 0.2842], ["F", "2a", 0.4762, 0.7482, 0.732]], "relaxed_in": "r²SCAN", "starting_structure": "a guess, made by putting other elements into another crystal's structure, and relaxing or resizing it with learned potentials"}, "values": {"gap_slope_with_pressure_meV_per_GPa": 23.6, "gap_slope_with_log_volume_eV": -0.92, "least_direct_gap_slope_with_log_volume_eV": -0.78, "hydrostatic_bulk_modulus_GPa": 38.9}, "ground_state": {"method": "r²SCAN", "program": "dft", "energy_above_hull_meV_per_atom": 0, "band_gap_eV": 5.35, "band_gap_with_spin_orbit_eV": 4.51, "magnetic_order": "none"}, "notes_on_the_results": {"notes": ["With 2% less and more volume (steps of 0.02 in ln V), and the shape and atoms relaxed, the pressure changes by +0.80 and −0.76 GPa, which is a bulk modulus of 38.9 GPa. Each 1% of volume changes a by 0.41%, b by 0.47% and c by 0.17%, and the angles too.", "The r²SCAN gap changes by +22 meV when squeezed and by −15 meV when stretched, so dE/d ln V is −0.92 eV and dE/dP is 23.6 meV per GPa.", "The least direct gap changes by +15 meV when squeezed and by −16 meV when stretched, so its dE/d ln V is −0.78 eV and its dE/dP is 20.1 meV per GPa.", "A slope of under 1 eV in the volume is within the method's error, so even its sign is unsure."]}, "run_times": {"this_property": ["r²SCAN relaxation in a fixed cell, 9 runs (18 atoms, 160 k-points): from 34 s (4 steps) to 58 s (6 steps) on 16 vCPUs (AMD EPYC), summing to 6.3 min.", "r²SCAN single point with band energies, 3 runs (18 atoms, 36 k-points, bands at 62 k-points): 12 to 18 s each on 16 vCPUs (AMD EPYC), summing to 45 s.", "Together these used 1.9 vCPU-hours."]}}